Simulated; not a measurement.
{"formula": "MnFe2O4", "space_group": "Fd-3m", "property": "the electronic and static permittivities, Born charges and optical vibrations at Γ", "method": {"name": "the dielectric response, starting from the crystal as relaxed in r²SCAN+U (U = 1.7 eV on Mn and 2.5 eV on Fe)", "program": "our DFT code", "run_in": "PBEsol+U", "as_run": ["Perturbation theory here doesn't take r²SCAN+U with spin, so the crystal was relaxed again in PBEsol+U, with a U of 3.5 eV on Fe and 3.9 eV on Mn. Its cell is then 0.2% smaller, and its gap on the k-mesh is 0.87 eV."], "by_quantity": ["birefringence: PBEsol+U, of the electrons alone, at long wavelengths, on the crystal relaxed again in that, with a U of 3.5 eV on Fe and 3.9 eV on Mn; in size", "electronic permittivity, static permittivity: PBEsol+U, on the crystal relaxed again in that, with a U of 3.5 eV on Fe and 3.9 eV on Mn", "refractive index: PBEsol+U, of the electrons alone, at long wavelengths, on the crystal relaxed again in that, with a U of 3.5 eV on Fe and 3.9 eV on Mn"], "in_general": "Perturbation theory gives the electronic permittivity and Born charges, without dispersion corrections. Where it can't take the ground state's functional, the crystal is relaxed in another. Harmonic vibrations give the ions' part. Against measurements, r²SCAN's electronic permittivity was typically 5% off (HSE06's 2%), at worst 31% high or 66% low, and the top frequency 3%. Across 120 crystals, r²SCAN's static permittivity was typically 4% off below 20, and 21% above. Our DFT code gives the electrons' response and force constants. A repeat uses VASP. Our own scripts take slopes where VASP gives only forces or Berry phases, impose symmetry and sum rules, find the modes, and apply Gonze and Lee's formulas.", "caveats": ["In our tests on other crystals, without a U, PBEsol's electronic permittivity was typically 10% above measurement, and more at narrow gaps.", "It is calculated as a normal spinel, with all the Mn on the tetrahedral sites. Real samples are partly inverted."]}, "notes": ["Our DFT code calculated the response to a field and the vibrations at Γ by perturbation theory in PBEsol+U, for the relaxed crystal, in its magnetic order."], "structure": {"origin_choice": 2, "cell": {"a": 8.532}, "sites": [["Mn", "8a", 0.125, 0.125, 0.125], ["Fe", "16d", 0.5, 0.5, 0.5], ["O", "32e", 0.2613, 0.2613, 0.2613]], "relaxed_in": "r²SCAN+U (U = 1.7 eV on Mn and 2.5 eV on Fe)", "starting_structure": "a measured one from the Crystallography Open Database"}, "values": {"electronic_permittivity": 6.67, "static_permittivity": 19.4, "refractive_index": 2.582, "birefringence": 0, "lowest_optical_vibration_at_Γ_in_cm⁻¹": 118, "highest_vibration_at_Γ_without_the_longitudinal_shift_in_cm⁻¹": 616, "highest_vibration_at_Γ_with_the_longitudinal_shift_in_cm⁻¹": 616}, "notes_on_the_results": {"notes": ["Perturbation theory here doesn't take r²SCAN+U with spin, so the crystal was relaxed again in PBEsol+U, with a U of 3.5 eV on Fe and 3.9 eV on Mn. Its cell is then 0.2% smaller, and its gap on the k-mesh is 0.87 eV. In our tests on other crystals, without a U, PBEsol's electronic permittivity was typically 10% above measurement, and more at narrow gaps.", "Electronic permittivity ε∞, with the ions held: 6.67. Well below the gap and above the vibrations, the mean gives a refractive index of 2.582.", "Born charges in e, as means over directions: Mn +2.26, Fe +3.54 (principal values +2.73, +2.73 and +5.15), O −2.33.", "Static permittivity, with the ions free and the cell held: 19.4. Of the 12.7 that the ions add to the mean, 10.8 comes from the vibration at 293 cm⁻¹ (kinetic energy 56% O, 32% Fe and 12% Mn) and 1.08 from that at 340 cm⁻¹ (65% Fe, 21% O and 14% Mn). The lowest vibration that adds 0.1 or more is at 172 cm⁻¹ (46% Mn and 45% Fe), and adds 0.15. The polar vibrations' mean frequency, weighted by what each adds and taken over inverse squares, is 298 cm⁻¹.", "Optical vibrations at Γ, without the longitudinal shift, in cm⁻¹: 118 (×3), 172* (×3), 187 (×3), 200 (×2), 293* (×3), 303 (×3), 332 (×2), 333 (×3), 340* (×3), 396, 443 (×2), 448 (×3), 511* (×3), 543 (×3), 598, 616. Those marked * are infrared-active. The lowest one's kinetic energy is 91% Fe, and the highest one's 100% O. With the field that a long polar wave brings, the polar vibrations reach 581 cm⁻¹ at most, so the highest frequency is still the 616 of one that isn't polar."]}, "run_times": {"this_calculation": ["Our DFT code, PBEsol+U single point, 2 runs (14 atoms, spin-polarised): 6 s (4×4×4 k-mesh) and 10 s (6×6×6 k-mesh) on 4 vCPUs (Intel Xeon).", "Our DFT code, PBEsol+U relaxation (14 atoms, 5×5×5 k-mesh, spin-polarised, 4 steps): 19 s on 4 vCPUs (Intel Xeon).", "Our DFT code, PBEsol+U single point with band energies, 2 runs (14 atoms, 6×6×6 k-mesh, spin-polarised): 11 s (bands at 2 k-points) and 18 s (bands at 47 k-points) on 4 vCPUs (Intel Xeon).", "Our DFT code, PBEsol+U DFPT Γ-point phonons, permittivity and Born charges with their ground state (14 atoms, 5×5×5 k-mesh, 8×8×8 k-mesh for the field's response in a reduced basis, spin-polarised): 8.3 min on 16 vCPUs (Intel Xeon).", "Together these used 2.3 vCPU-hours."]}}